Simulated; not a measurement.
{"formula": "NaScGa2Cl6", "space_group": "P2_1/c", "property": "electric field gradients and quadrupole couplings", "method": {"name": "r²SCAN+rVV10", "program": "dft", "known_error": "In our tests on 74 crystals, 83 quadrupole couplings of various elements lay typically 10% from the measured ones, and within 25% four times in five, though small ones can be far off."}, "notes": ["The gradients are for atoms at rest. Vzz is the tensor's principal value of largest size. A coupling is the size of eQVzz/h, for the isotope's tabulated quadrupole moment Q (Stone, IAEA, INDC(NDS)-0833, 2021). A site's number counts its element's sites in the structure's order.", "The remaining notes are on the crystal's structure and ground state.", "The gap of a halide in r²SCAN+rVV10 is typically 25 to 35% too narrow, by our tests."], "values": {"sites": {"Na": {"Vzz_1e21_V_per_m2": 0.25, "asymmetry": 0.15, "isotope": "23Na", "quadrupole_coupling_size_MHz": 0.629, "highest_NQR_line_MHz": 0.316}, "Sc": {"Vzz_1e21_V_per_m2": -0.44, "asymmetry": 0.67, "isotope": "45Sc", "quadrupole_coupling_size_MHz": 2.33, "highest_NQR_line_MHz": 0.476}, "Ga": {"Vzz_1e21_V_per_m2": 1.06, "asymmetry": 0.44, "isotope": "69Ga", "quadrupole_coupling_size_MHz": 4.4, "highest_NQR_line_MHz": 2.27}, "Cl1": {"Vzz_1e21_V_per_m2": 3.46, "asymmetry": 0.38, "Vzz_axis": "towards a neighbouring Sc", "isotope": "35Cl", "quadrupole_coupling_size_MHz": 6.83, "highest_NQR_line_MHz": 3.5}, "Cl2": {"Vzz_1e21_V_per_m2": 5.08, "asymmetry": 0.22, "Vzz_axis": "towards a neighbouring Sc", "isotope": "35Cl", "quadrupole_coupling_size_MHz": 10.0, "highest_NQR_line_MHz": 5.06}, "Cl3": {"Vzz_1e21_V_per_m2": -4.31, "asymmetry": 0.57, "Vzz_axis": "at 88° to its shortest bond (to Sc)", "isotope": "35Cl", "quadrupole_coupling_size_MHz": 8.52, "highest_NQR_line_MHz": 4.48}}}, "structure": {"cell": {"a": 6.719, "b": 7.386, "c": 11.764, "beta": 122.63}, "sites": [["Na", "2a", 0, 0, 0], ["Sc", "2d", 0.5, 0, 0.5], ["Ga", "4e", 0.2156, 0.0787, 0.7392], ["Cl", "4e", 0.145, 0.1722, 0.4548], ["Cl", "4e", 0.2776, 0.7108, 0.4437], ["Cl", "4e", 0.3786, 0.0338, 0.2599]], "relaxed_in": "r²SCAN+rVV10", "starting_structure": "a calculated one from the Alexandria database"}, "ground_state": {"method": "r²SCAN+rVV10", "program": "dft", "energy_above_hull_meV_per_atom": 85, "magnetic_order": "none"}, "notes_on_the_results": {"notes": ["By Löwdin's projections, Cl1's p orbital along the axis of Vzz holds 1.81 electrons, and the two across it 1.84 each on average; Cl2's p orbital along the axis of Vzz holds 1.78 electrons, and the two across it 1.86 each on average; Cl3's p orbital along the axis of Vzz holds 1.88 electrons, and the two across it 1.80 each on average. These counts move charge from anions to cations, so they compare only between sites with like neighbours, and to about 0.03 electron. In our tests an imbalance of under 0.2 electron followed the gradient poorly."]}, "run_times": {"this_property": ["r²SCAN+rVV10 single point with electric field gradients (20 atoms, 90 k-points): 9 s on 16 vCPUs (AMD EPYC).", "r²SCAN+rVV10 single point (20 atoms, 90 k-points): 12 s on 16 vCPUs (AMD EPYC).", "Together these used 5.6 vCPU-minutes."]}}